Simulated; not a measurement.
{"formula": "CaMgS2", "space_group": "P4/mmm", "property": "refractive index and optical absorption", "method": {"name": "r²SCAN by independent particles, moved to HSE06's gap, without excitons, local fields, phonons or spin–orbit coupling", "program": "dft", "known_error": "In our tests on 54 crystals with direct gaps over 1.2 eV, it missed the refractive index measured below the gap by 3% on average, while Abbe numbers were about a quarter too high, and absorption near the edge was often only half the measured."}, "notes": ["The onsets share the error of HSE06's gap. In our tests on 150 semiconductors to which it gave 1 to 4 eV, HSE06 missed the measured gap by 0.3 eV on average, and was up to about 1 eV too narrow in ionic ones.", "The remaining notes are on the crystal's structure and ground state.", "The gap in r²SCAN is typically 20 to 30% too narrow, by our tests."], "caution": "The crystal's structure or ground state is in some doubt; see the notes after the results.", "values": {"refractive_index_at_long_wavelengths": 2.23, "electronic_permittivity": 4.98, "refractive_index_at_589_nm": 2.33, "refractive_index_at_589_nm_by_polarisation": {"across c": 2.33, "along c": 2.32}, "birefringence_at_long_wavelengths": 0.002, "birefringence_at_589_nm": 0.005, "abbe_number": 18, "onset_of_direct_absorption_at_1_per_μm_eV": 3.34, "onset_above_band_gap_eV": 0.2, "onset_of_direct_absorption_at_10_per_μm_eV": 4.54, "direct_absorption_at_589_nm_per_μm": 0, "efficiency_of_an_ideal_solar_cell_0.5_μm_thick_by_direct_absorption_percent": 1.8}, "structure": {"cell": {"a": 3.877, "c": 5.48}, "sites": [["Ca", "1a", 0, 0, 0], ["Mg", "1d", 0.5, 0.5, 0.5], ["S", "1b", 0, 0, 0.5], ["S", "1c", 0.5, 0.5, 0]], "relaxed_in": "r²SCAN", "starting_structure": "a calculated one from the Open Quantum Materials Database"}, "ground_state": {"method": "r²SCAN", "program": "dft", "energy_above_hull_meV_per_atom": 80, "magnetic_order": "none"}, "notes_on_the_results": {"notes": ["Every transition is moved up by 0.25 eV, which makes the least direct gap 3.27 eV, as in HSE06. The band gap in HSE06 is 3.15 eV, and without phonons nothing is absorbed between the two.", "The transition across r²SCAN's least direct gap, at Γ, is allowed: its Kane energy 2|p|²/m is 5.31 eV, as a mean over polarisations (5.0 across c and 5.9 along c). That is summed over the 3 transitions within about 0.03 eV of the lowest.", "Up to 10 eV, the mean ε₂, smoothed by 0.1 eV, has a peak of 10 at 6.0 eV.", "Sunlight (AM1.5G) offers 1.2 mA/cm² above the band gap of 3.15 eV, of which a film 500 nm thick on a mirror, with no reflection at its front, absorbs 0.7 by direct transitions. With only the radiative loss of a perfect absorber with that gap, a film's efficiency would be 1.8%.", "The remaining notes are on the crystal's structure and ground state.", "Another structure of this formula, one from the Materials Project in space group R-3m, lies 51 meV per atom below the crystal."]}, "run_times": {"this_property": ["HSE06 single point with band energies (4 atoms, 108 k-points, bands at 1 k-point): 9 s on 16 vCPUs (AMD EPYC).", "r²SCAN single point with independent-particle optics (4 atoms, 245 k-points, 38 bands, k·p interpolation between the k-points): 15 s on 4 vCPUs (AMD EPYC).", "r²SCAN single point with independent-particle optics (4 atoms, 245 k-points, 1 k-point for the optics, 14 empty bands): 4 s on 4 vCPUs (AMD EPYC).", "Together these used 3.7 vCPU-minutes."]}}